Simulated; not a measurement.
{"formula": "LaAg2Bi2", "space_group": "Cmcm", "property": "relaxed structure and formation energy", "method": {"name": "r²SCAN+rVV10", "program": "dft", "known_error": "On compounds with a large volume per atom in our tests, it missed measured formation enthalpies by 0.06 eV per atom and volumes by 1.7% on average. Its competing phases and elements may have used any of our builds. Put on one zero, their energies agreed within 0.13 meV per atom in nine of ten, but about one magnetic run in fifty ended in another state."}, "notes": ["A learned potential took the relaxation's first steps, and DFT finished it. No distortion of lower symmetry was looked for, except any that an order of spins or orbitals brings, so the crystal may be unstable against one.", "The values with spin–orbit coupling rest on a further run, with no atom moved. All the others leave it out.", "The hull is built from a list of measured and predicted phases of these elements, in the same method. Most of those were relaxed by a learned potential and then loosely by DFT, which in a few left the potential's cell as it was.", "In our tests the cohesive energies of 22 transition metals missed by 0.4 eV per atom on average, and a compound carries its elements' errors in proportion.", "Without spin–orbit coupling, which lowers free atoms of Tl, Pb, Bi and Po, the cohesive energy is too high.", "The states at the Fermi level are averaged over about 0.1 eV.", "A label such as Ag1 counts that element's sites, in the structure's order.", "The formation energy is relative to double hcp La, fcc Ag and rhombohedral Bi.", "Our list of phases has no other structure of this formula, so none was compared."], "values": {"formation_energy_eV_per_atom": -0.527, "energy_above_hull_meV_per_atom": 32, "cohesive_energy_eV_per_atom": 3.66, "band_gap_eV": 0.0, "states_at_fermi_level_per_eV_per_atom": 0.26, "unenhanced_sommerfeld_coefficient_mJ_per_K2_per_mol_of_atoms": 0.62, "density_g_per_cm3": 9.93, "volume_Å3_per_atom": 25.84, "magnetic_order": "none", "formation_energy_with_spin_orbit_eV_per_atom": -0.518, "band_gap_with_spin_orbit_eV": 0.0, "states_at_fermi_level_with_spin_orbit_per_eV_per_atom": 0.27, "dimensions_of_bonding": 3, "is_polar": false, "nearest_neighbours_Å": {"Ag–Ag": 2.82, "Ag–Bi": 2.95, "Bi–Bi": 3.25, "La–Bi": 3.36}, "neighbours": {"La": "8 Bi (4 at 3.36, 2 at 3.46 and 2 at 3.48 Å) and 4 Ag at 3.54 Å [distorted cuboctahedron]", "Ag1": "8 Ag (2 at 2.82, 2 at 2.83 and 4 at 3.25 Å), 2 Bi at 2.95 Å and 2 La at 3.54 Å [1 more Bi at 3.49 Å]", "Ag2": "8 Ag (2 at 2.82, 2 at 2.83 and 4 at 3.25 Å), 2 Bi at 2.96 Å and 2 La at 3.54 Å [distorted cuboctahedron]", "Bi1": "4 Ag (2 at 2.95 and 2 at 2.96 Å) and 4 La at 3.36 Å", "Bi2": "4 Bi at 3.25 Å and 4 La (2 at 3.46 and 2 at 3.48 Å)"}, "lowest_mixture_of_other_formulas": [{"formula": "LaAgBi2", "space_group": "P4/nmm", "share_of_atoms": 0.8, "formation_energy_eV_per_atom": -0.699, "structure_is_by_analogy": true}, {"formula": "Ag", "share_of_atoms": 0.2}], "energy_above_that_mixture_meV_per_atom": 32}, "structure": {"cell": {"a": 4.61, "b": 24.406, "c": 4.593}, "sites": [["La", "4c", 0, 0.1437, 0.25], ["Ag", "4c", 0, 0.5336, 0.25], ["Ag", "4c", 0, 0.9665, 0.25], ["Bi", "4c", 0, 0.3905, 0.25], ["Bi", "4c", 0, 0.7503, 0.25]], "relaxed_in": "r²SCAN+rVV10", "before_relaxation": {"source": "a calculated one from the Alexandria database", "space_group": "Cmcm", "cell": {"a": 4.662, "b": 24.611, "c": 4.639}, "sites": [["La", "4c", 0, 0.1432, 0.25], ["Ag", "4c", 0, 0.5347, 0.25], ["Ag", "4c", 0, 0.965, 0.25], ["Bi", "4c", 0, 0.3872, 0.25], ["Bi", "4c", 0, 0.7501, 0.25]]}}, "notes_on_the_results": {"notes": ["The relaxed crystal is itself among the listed phases, one from Alexandria.", "No lower state came from starting with parallel or opposed spins.", "Its electrons could fill whole bands, but these overlap the next by at least 1.72 eV."]}, "run_times": {"relaxation_and_ground_state": ["The learned potential PET-MAD, first guess at the structure, which DFT may not use (10 atoms): 20 s on 4 vCPUs (AMD EPYC).", "r²SCAN+rVV10 single point, 10 runs: from 13 s (10 atoms, 128 k-points, light settings) to 94 s (20 atoms, 98 k-points, spin-polarised, light settings) on 4 vCPUs, summing to 5.4 min.", "r²SCAN+rVV10 single point, 2 runs (spin-polarised, light settings): 8 s (10 atoms, 128 k-points) and 13 s (20 atoms, 80 k-points) on 16 vCPUs.", "r²SCAN+rVV10 single point (20 atoms, 80 k-points, spin-polarised, light settings): 4 s on one H100 GPU.", "r²SCAN+rVV10 relaxation, 2 runs (10 atoms): 29 s (336 k-points, 4 steps) and 38 s (144 k-points, 5 steps) on 4 vCPUs (AMD EPYC).", "r²SCAN+rVV10 single point with band energies (10 atoms, 243 k-points, bands at 152 k-points): 65 s on 4 vCPUs (Intel Xeon Platinum 8488C).", "r²SCAN+rVV10 single point with density of states (10 atoms, 100 k-points, 800-point k-mesh for the density of states): 66 s on 4 vCPUs (Intel Xeon Platinum 8259CL).", "r²SCAN+rVV10+SOC single point with density of states (10 atoms, 100 k-points, 800-point k-mesh for the density of states): 31 s on 16 vCPUs (AMD EPYC).", "Together these used 50 vCPU-minutes and 4 s of an H100."]}}